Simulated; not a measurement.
{"formula": "K2Ca6Si4O15", "space_group": "P2/c", "property": "point defect", "of": {"defect": "Si vacancy", "site": ["Si", "4g", 0.2241, 0.2114, 0.2369]}, "method": {"name": "HSE06 supercell at one k-point, with the atoms held where r²SCAN left them after a search in PBEsol, and corrected for its size", "program": "VASP 6.6.1, with our DFT code for the band gap and the permittivities, and pydefect 0.10.1 for the correction", "known_error": "This sort of defect wasn't checked systematically, but donors' levels deeper than 0.1 eV were 0.3 eV from measured ones on average, and anion vacancies' 0.5 eV; it binds localised holes less deeply than our study in r²SCAN, by up to 2 eV in the widest gaps."}, "notes": ["VASP then ran HSE06 on six of the defect's structures and on the perfect cell, with the atoms held. Those are the states that were stable in r²SCAN or might become so, and the hybrid hasn't tested any other charge. The valence-band top is the perfect cell's highest level, moved by r²SCAN's step from its k-point to the true top, and the gap of 6.7 eV is HSE06's by our DFT code.", "Only the nearest neighbours are listed, so longer bonds may be left out.", "The remaining notes are on the crystal's structure and ground state.", "The gap in r²SCAN is typically 20 to 30% too narrow, by our tests."], "caution": "Some of these results are doubtful; see the notes after them.", "values": {"host_band_gap_eV": 6.66, "stable_charges": [1, 0, -2, -4], "transition_levels": [{"charges": "+1/0", "above_valence_band_eV": 1.71, "below_conduction_band_eV": 4.95}, {"charges": "0/-2", "above_valence_band_eV": 2.91, "below_conduction_band_eV": 3.75}, {"charges": "-2/-4", "above_valence_band_eV": 3.51, "below_conduction_band_eV": 3.14}]}, "structure": {"cell": {"a": 7.381, "b": 5.544, "c": 17.156, "beta": 90.33}, "sites": [["K", "4g", 0.0265, 0.2474, 0.417], ["Ca", "2e", 0, 0.7034, 0.25], ["Ca", "2f", 0.5, 0.6505, 0.25], ["Ca", "4g", 0.2455, 0.261, 0.5909], ["Ca", "4g", 0.4898, 0.2342, 0.4194], ["Si", "4g", 0.2241, 0.2114, 0.2369], ["Si", "4g", 0.2673, 0.2492, 0.9341], ["O", "2e", 0, 0.2574, 0.25], ["O", "4g", 0.0726, 0.252, 0.8876], ["O", "4g", 0.2464, 0.072, 0.7156], ["O", "4g", 0.2751, 0.0256, 0.9979], ["O", "4g", 0.2732, 0.3903, 0.1646], ["O", "4g", 0.2935, 0.4937, 0.9867], ["O", "4g", 0.3224, 0.3141, 0.3129], ["O", "4g", 0.4473, 0.2075, 0.8806]], "relaxed_in": "r²SCAN", "starting_structure": "a calculated one from the Open Quantum Materials Database"}, "ground_state": {"method": "r²SCAN", "program": "our DFT code", "energy_above_hull_meV_per_atom": 0, "magnetic_order": "none"}, "notes_on_the_results": {"notes": ["Charges from +2 to −4 were calculated, in a supercell of 108 atoms whose images lie 9.2 Å apart. There, at one mean-value k-point, away from Γ, VASP relaxed 60 defect structures with PBEsol, and then, with r²SCAN, the best at each charge that the defect held. A relaxation stops, often at its first step in the second functional, once it is predicted to gain under 4 meV more in the first or 8 meV in the second, and that gain is counted. One that runs out of steps may have up to 50 meV left. The size correction (after Kumagai and Oba) uses a static permittivity of 8.8 to 10.5 by axis. Of two sites it is on the one that is lowest at a charge of −4, by 2.90 eV in PBEsol. Its other charges were started only there, and on another site its levels may differ.", "As the Fermi level rises through the gap, the defect's charge goes from +1 to 0, then −2, then −4. (+1/0) lies 1.71 eV above the valence-band top and 4.95 eV below the conduction-band bottom. (0/−2) lies 2.91 eV above the valence-band top and 3.75 eV below the conduction-band bottom. It takes more than one electron at once (negative U), and there the charge −1 lies 0.17 eV higher. (−2/−4) lies 3.51 eV above the valence-band top and 3.14 eV below the conduction-band bottom. It takes more than one electron at once (negative U), and there the charge −3 lies 0.52 eV higher.", "Counting from the valence-band top, the study from r²SCAN's energies, in the same gap, has (+1/0) at 1.78 eV; (0/−1) at 2.86 eV; (−1/−2) at 2.87 eV; (−2/−3) unsettled at 3.15 eV; (−3/−4) at 3.73 eV. That study's energy at a charge of −3 isn't plain r²SCAN's, whose self-interaction tends to spread a carrier. The trapped hole's energy is taken from its orbital, as calculated in the same structure without that carrier.", "At a charge of −4, one O atom nearby moves 1.2 Å away from the site, and then has 1 Si at 1.79 Å, 3 Ca at 2.24 to 2.47 Å and 1 K at 2.68 Å. At a charge of −2, one Ca atom nearby moves 1.0 Å towards the site, and then has 5 O at 2.21 to 2.62 Å, while one other Ca atom moves 0.7 Å towards the site, and two O have formed a bond of 1.49 Å. At a charge of 0, one O atom nearby moves 2.3 Å, into the empty site, and then has 1 O at 1.49 Å, while one other O atom moves 1.3 Å, and 3 atoms have between them formed 2 O–O bonds of 1.43 to 1.49 Å. At a charge of +1, with one unpaired electron and 93% of the atoms' spin on three O, one O atom nearby moves 1.5 Å, into the empty site, and then has 2 O at 1.36 to 1.39 Å.", "At a charge of +1, HSE06 leaves a force of 1.9 eV/Å, net of any in the perfect cell, on an atom, so that state might gain up to some tenths of an eV by relaxing. With self-interaction taken out, the study in r²SCAN traps a hole 3.73 eV from the valence-band top, at a charge of −3. Methods can differ by half an eV or more on such a carrier, even on one structure.", "At a charge of +2 and 0 at least one starting structure didn't settle, or rearranged the whole cell, and is left out. At a charge of −2 or above, the vacancy's holes can bond the anions around it in many ways. So further starting structures brought those anions together, or moved one towards the empty site. The most promising new structures, if any, were also relaxed in r²SCAN, and count where it finds them clearly lower. A still lower one isn't ruled out.", "HSE06 often makes so wide a gap too narrow, by a few tenths of an eV or, in the widest, by over 2 eV, so levels may lie further from one edge or both than is given, and one just inside the true gap may be missed."]}, "run_times": {"this_property": ["Our DFT code, r²SCAN single point (54 atoms, 12 k-points): 25 s on 4 vCPUs (AMD EPYC).", "Our DFT code, HSE06 single point with band energies (54 atoms, 8 k-points, bands at 3 k-points): 7.2 min on 16 vCPUs (AMD EPYC).", "Our DFT code, r²SCAN single point with band energies (54 atoms, 24 k-points, bands at 4 k-points): 17 s on 16 vCPUs (AMD EPYC).", "Our DFT code, r²SCAN DFPT Γ-point phonons, permittivity and Born charges with their ground state (54 atoms, 12 k-points, further k-points of its own for the field's response): 3.1 min on 16 vCPUs (AMD EPYC).", "pydefect, finite-size charge corrections, 62 runs: 2 to 8 s each on 4 vCPUs, summing to 2.9 min.", "Its runs, timed or not, include those on the perfect crystal, and the semilocal search for the defect's structures."]}}